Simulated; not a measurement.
{"formula": "MgBeTe2", "space_group": "Pmn2_1", "property": "Seebeck coefficient against doping and temperature", "of": {"carriers": "electrons"}, "method": {"name": "Boltzmann equation at a constant relaxation time, on HSE06's bands with spin–orbit coupling, as our own script fitted them to its levels and r²SCAN's", "program": "The DFT code and BoltzTraP2 26.3.1", "known_error": "In our only tests with gaps over 1 eV in r²SCAN, on three oxides and TiCoSb, whose gaps reach 2.2 eV, it fell short of all 14 measured coefficients, typically by a third. Our checks add no k-points between the lines that a note describes, so a value can occasionally be off by several times what they show, above all where many bands cross near an edge, as in a supercell."}, "notes": ["Each mass is that of one parabolic band with as many electrons and the same conductivity or Seebeck coefficient.", "The values without an axis are for grains of all orientations side by side.", "While one sign of carrier conducts, the coefficient depends on how the relaxation time changes with energy, and not on its length. The second set of values has scattering in proportion to the density of states, which in doped crystals missed measurements by more, nearly always falling short, and sometimes had the wrong sign.", "Doping only moves the Fermi level in the static crystal's bands, which is crude at 10²¹ per cm³. Phonon drag and polarons are left out, and whether the crystal can be so doped or so heated isn't calculated.", "The remaining notes are on the crystal's structure and ground state.", "The gap in r²SCAN+rVV10 is typically 20 to 30% too narrow, by our tests.", "With spin–orbit coupling a gap in r²SCAN+rVV10 is usually too narrow, so it needn't be nearer the real one than the gap without."], "structure": {"cell": {"a": 4.21, "b": 8.663, "c": 6.021}, "sites": [["Mg", "2a", 0, 0.1397, 0], ["Be", "2a", 0, 0.6099, 0.0027], ["Te", "2a", 0, 0.3987, 0.2755], ["Te", "2a", 0, 0.8535, 0.2079]], "relaxed_in": "r²SCAN+rVV10", "starting_structure": "a calculated one from the Alexandria database"}, "values": {"net_doping_per_cm3": [1e+18, 1e+19, 1e+20, 1e+21], "seebeck_coefficient_microvolt_per_K": {"300 K": [-379, -193, -85, -28], "600 K": [-500, -308, -155, -56], "900 K": [-580, -385, -210, -82]}, "seebeck_coefficient_with_scattering_by_density_of_states_microvolt_per_K": {"300 K": [-328, -143, -19, -7], "600 K": [-415, -222, -68, -16], "900 K": [-478, -283, -114, -27]}, "seebeck_coefficient_by_axis_microvolt_per_K": {"a": {"300 K": [-377, -190, -81, -31], "600 K": [-494, -302, -151, -59], "900 K": [-576, -380, -207, -85]}, "b": {"300 K": [-378, -192, -77, -26], "600 K": [-491, -298, -144, -52], "900 K": [-567, -372, -198, -77]}, "c": {"300 K": [-386, -202, -108, -29], "600 K": [-529, -337, -181, -58], "900 K": [-610, -414, -232, -86]}}, "conductivity_over_relaxation_time_1e18_per_ohm_m_s": {"300 K": [0.075, 0.74, 6.9, 57], "600 K": [0.071, 0.7, 6.7, 56], "900 K": [0.067, 0.67, 6.5, 54]}, "conductivity_over_relaxation_time_by_axis_1e18_per_ohm_m_s": {"a": {"300 K": [0.075, 0.74, 6.5, 53], "600 K": [0.069, 0.68, 6.3, 52], "900 K": [0.064, 0.63, 6.0, 51]}, "b": {"300 K": [0.11, 1.1, 9.6, 67], "600 K": [0.1, 1.0, 9.0, 65], "900 K": [0.091, 0.9, 8.4, 63]}, "c": {"300 K": [0.039, 0.39, 4.5, 52], "600 K": [0.043, 0.43, 4.8, 51], "900 K": [0.047, 0.47, 5.0, 49]}}, "fermi_level_above_the_conduction_band_bottom_eV": {"300 K": [-0.05, 0.02, 0.17, 0.48], "600 K": [-0.16, -0.03, 0.14, 0.47], "900 K": [-0.3, -0.11, 0.1, 0.45]}, "conductivity_mass_in_electron_masses": {"300 K": [0.38, 0.38, 0.41, 0.49], "600 K": [0.4, 0.4, 0.42, 0.5], "900 K": [0.42, 0.42, 0.44, 0.52]}, "seebeck_mass_in_electron_masses": {"300 K": [0.41, 0.42, 0.64, 0.94], "600 K": [0.52, 0.54, 0.69, 0.95], "900 K": [0.65, 0.66, 0.75, 0.95]}, "highest_power_factor_over_relaxation_time_1e10_W_per_m_K2_s": {"300 K": 6.0, "600 K": 20, "900 K": 39}, "doping_at_that_power_factor_per_cm3": {"300 K": 2e+20, "600 K": 3e+20, "900 K": 5e+20}, "seebeck_coefficient_at_that_power_factor_microvolt_per_K": {"300 K": -64, "600 K": -96, "900 K": -112}, "with_a_coefficient_of_at_least_100_microvolt_per_K": {"highest_power_factor_over_relaxation_time_1e10_W_per_m_K2_s": {"300 K": 3.7, "600 K": 20}, "doping_at_that_power_factor_per_cm3": {"300 K": 5e+19, "600 K": 3e+20}, "seebeck_coefficient_at_that_power_factor_microvolt_per_K": {"300 K": -100, "600 K": -101}}, "gap_of_these_bands_eV": 2.48}, "ground_state": {"method": "r²SCAN+rVV10", "program": "dft", "energy_above_hull_meV_per_atom": 49, "magnetic_order": "none"}, "notes_on_the_results": {"notes": ["The bands are r²SCAN's, corrected by a fit to HSE06's own levels at 57 k-points. Near the edges the fit misses a point that is left out of it by about 2 meV, on average.", "The bands have a gap of 2.48 eV, against a gap of 2.19 eV in r²SCAN with spin–orbit coupling.", "Within 0.3 eV of their bottom, the conduction bands have minima at Γ (one valley) and at the zone-boundary point k = (0.5, 0, 0) (one valley, shared by 2 bands, 0.15 eV higher). Here k is in the reciprocal axes of the conventional cell. Valleys with a barrier of under 15 meV between them count as one. Where two bands cross, the interpolation can make the crossing look like a valley.", "The sums count the calculated bands' states within 1.2 eV of the band edges, with BoltzTraP2's limit on the Fermi function's argument (fd._FD_XMAX) set to 60. For the second set, our script finds the mean squared velocity at each energy in bins of 0.005 meV, on up to eight randomly shifted k-meshes.", "BoltzTraP2 interpolated the bands from 511 k-points that symmetry leaves distinct, and misses further points near the edges by about 1 meV. The crystal's lattice planes lie up to 8.7 Å apart, so each k-point near a band edge was put on a line of 12 across the zone, at right angles to those planes. As a check, the sums were repeated with lines of half as many, and with a Fourier series that is smoother from one line to the next, each time with other random shifts. That changes the given tables of Seebeck coefficients and conductivities by 2% or less, with a coefficient's size taken as at least 86 μV/K and at most 500.", "The highest power factor is sought among the dopings of 10¹⁷ to 10²¹ per cm³ that give the coefficient the carriers' own sign, and leave the Fermi level within 0.5 eV of the gap. At 300 and 600 K its coefficient is under 100 μV/K in size, so the carriers' own conduction of heat would leave a poor thermoelectric."]}, "run_times": {"this_property": ["r²SCAN single point, 2 runs (8 atoms): 6 s (54 k-points) and 12 s (180 k-points) on 4 vCPUs (AMD EPYC).", "r²SCAN single point with band energies, 2 runs (8 atoms, 54 k-points): 7 s (bands at 4 k-points) and 20 s (bands at 70 k-points) on 4 vCPUs (AMD EPYC).", "r²SCAN+SOC single point with band energies, 5 runs (8 atoms, 54 k-points): from 8 s (bands at 9 k-points) to 27 s (bands at 86 k-points) on 16 vCPUs (AMD EPYC), summing to 82 s.", "Gaussian-process model of a hybrid's correction to the bands, 3 runs: 1 to 2 s each on 4 vCPUs (AMD EPYC), summing to 4 s.", "HSE06+SOC single point with band energies, 2 runs (8 atoms, 16 k-points, light settings): 2.6 min (bands at 28 k-points) and 2.7 min (bands at 20 k-points) on 16 vCPUs (AMD EPYC).", "r²SCAN+SOC single point with band energies, 3 runs (8 atoms, 54 k-points, bands at 109 k-points): 29 to 30 s each on 16 vCPUs (Intel Xeon), summing to 89 s.", "BoltzTraP2, band interpolation and Boltzmann transport, 3 runs (8 atoms, 16 bands): from 25 s to 43 s (both of those: 511 irreducible k-points) on 4 vCPUs (AMD EPYC), summing to 1.8 min.", "BoltzTraP2, band interpolation and search for valleys (8 atoms, 16 bands, 190 irreducible k-points): 11 s on 4 vCPUs (AMD EPYC).", "Together these used 2.4 vCPU-hours."]}}